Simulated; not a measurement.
{"formula": "C12H8N2O9P2VZn2", "space_group": "P-1", "property": "magnetic ordering temperature, exchange couplings and magnons", "method": {"name": "r²SCAN+rVV10 fit to collinear orders' energies, with a classical Monte Carlo", "program": "The DFT code and UppASD 6.0.2", "known_error": "On insulators in our tests, it came within a quarter of the measured ordering temperature for 8 of 17, and was mostly too high."}, "notes": ["These values belong to the calculated collinear order, which may well not be the real one, and another order would have others.", "The couplings are from the energies of collinear orders, with the relaxed crystal held. 18 runs were made, in cells of up to 144 atoms. The k-meshes have 8 to 18 points.", "The model leaves out anisotropy, which can hold a collinear order against a small gain.", "The Curie–Weiss temperature is much rougher than an ordering temperature, and can have the wrong sign where couplings compete.", "A coupling's neighbours are the number of such pairs that an atom of its first site has, on average.", "With the same couplings, quantum spins S would have mean-field and Curie–Weiss temperatures (S + 1)/S times as large as these classical ones.", "The remaining notes are on the crystal's structure and ground state.", "Without a U, the gap in r²SCAN+rVV10 of a compound with moments on an open d shell can be several times too narrow.", "r²SCAN+rVV10 can choose the wrong magnetic order, or give one to a crystal that really has none."], "caution": "Some of these results are doubtful; see the notes after them.", "values": {"curie_temperature_K": null, "mean_field_temperature_K": null, "curie_weiss_temperature_K": 0.52, "model_keeps_the_order": false, "magnon_bandwidth_meV": null, "mean_spins_with_what_they_induce_μB": {"V": 1.0}, "chief_couplings": [{"pair": "V–V", "distance_Å": 4.63, "neighbours": 1, "J_meV": 0.14}, {"pair": "V–V", "distance_Å": 7.46, "neighbours": 1, "J_meV": 0.0}, {"pair": "V–V", "distance_Å": 7.88, "neighbours": 2, "J_meV": 0.0}, {"pair": "V–V", "distance_Å": 8.0, "neighbours": 1, "J_meV": -0.01}, {"pair": "V–V", "distance_Å": 8.13, "neighbours": 1, "J_meV": 0.0}, {"pair": "V–V", "distance_Å": 8.29, "neighbours": 1, "J_meV": 0.0}, {"pair": "V–V", "distance_Å": 9.04, "neighbours": 2, "J_meV": 0.0}]}, "structure": {"cell": {"a": 7.882, "b": 9.039, "c": 11.683, "alpha": 82.07, "beta": 72.02, "gamma": 75.22}, "sites": [["N", "2i", 0.0786, 0.2731, 0.3408], ["N", "2i", 0.1328, 0.4566, 0.7087], ["H", "2i", 0.0295, 0.099, 0.6682], ["H", "2i", 0.1928, 0.2775, 0.8293], ["H", "2i", 0.2392, 0.6808, 0.2598], ["H", "2i", 0.2801, 0.9783, 0.4966], ["H", "2i", 0.2994, 0.0935, 0.2869], ["H", "2i", 0.4424, 0.4395, 0.3067], ["H", "2i", 0.4573, 0.1321, 0.6789], ["H", "2i", 0.4706, 0.7644, 0.5386], ["Zn", "2i", 0.0651, 0.3809, 0.1761], ["Zn", "2i", 0.4773, 0.2469, 0.9663], ["V", "2i", 0.2221, 0.8647, 0.8462], ["C", "2i", 0.0439, 0.1487, 0.5766], ["C", "2i", 0.0542, 0.6562, 0.5663], ["C", "2i", 0.079, 0.7151, 0.4454], ["C", "2i", 0.1696, 0.5136, 0.5932], ["C", "2i", 0.1816, 0.081, 0.4812], ["C", "2i", 0.1943, 0.1455, 0.364], ["C", "2i", 0.2223, 0.6337, 0.3521], ["C", "2i", 0.232, 0.3224, 0.7363], ["C", "2i", 0.3103, 0.4362, 0.4993], ["C", "2i", 0.3338, 0.4998, 0.3782], ["C", "2i", 0.38, 0.2404, 0.6503], ["C", "2i", 0.4194, 0.2972, 0.5319], ["P", "2i", 0.2159, 0.0392, 0.0739], ["P", "2i", 0.2771, 0.5759, 0.9475], ["O", "2i", 0.0245, 0.0328, 0.1571], ["O", "2i", 0.1375, 0.6672, 0.8769], ["O", "2i", 0.1829, 0.5388, 0.0778], ["O", "2i", 0.2286, 0.0202, 0.9424], ["O", "2i", 0.2511, 0.201, 0.0771], ["O", "2i", 0.3451, 0.8861, 0.7111], ["O", "2i", 0.3576, 0.9187, 0.1212], ["O", "2i", 0.3779, 0.7096, 0.9353], ["O", "2i", 0.4052, 0.4389, 0.8816]], "relaxed_in": "r²SCAN+rVV10", "starting_structure": "a measured one from the Crystallography Open Database"}, "ground_state": {"method": "r²SCAN+rVV10", "program": "dft", "energy_above_hull_meV_per_atom": 142, "magnetic_order": "ferromagnetic", "kind_of_order_is_decided_in_this_method": false}, "notes_on_the_results": {"notes": ["They are fitted to E = −Σ J e·e over pairs of unit vectors, so a positive J favours parallel spins. There are 7 couplings, out to 9.0 Å, which take in those of longer bonds. The fit misses the energies by 0.00 meV per spin, where those energies span 0.15 meV per spin.", "All of one atom's couplings add up to: V +0.13 meV.", "Cooled in UppASD, the model ends in another collinear order, 0.01 meV per spin below this order. That gain is 12.6% of the cooled state's energy. In that state the V–V pairs at 8.00 Å that are parallel in this order have a mean cosine of −1.00, and the V–V pairs at 8.13 Å that are parallel in this order have a mean cosine of −1.00.", "In a classical Monte Carlo (UppASD) the cooled state orders at 0.05 K, against 0.60 K in mean field. Since that state isn't the collinear order that was calculated, neither of its temperatures is given as a value. In one direction its order has next to no stiffness, since its layers or chains are hardly coupled or since couplings cancel, and a lone layer or chain of such spins never quite orders. So the Monte Carlo's figure is only an estimate: the temperature at which the order spreads across the finite sample that was simulated, or across one of its layers. Whether and where the real crystal orders would depend on its anisotropy and on quantum fluctuations, which are left out.", "The remaining notes are on the crystal's structure and ground state.", "The magnetic order is undecided, since the lowest states are too close to rank with confidence."]}, "run_times": {"this_property": ["r²SCAN+rVV10 single point, 18 runs (spin-polarised): from 24 s (72 atoms, 18 k-points) to 48 s (144 atoms, 12 k-points) on 16 vCPUs (AMD EPYC), summing to 12 min.", "UppASD, classical Heisenberg Monte Carlo temperature scan with the model's ground state (2 spins and 9 couplings per cell, supercells of some thousands of spins): 44 s on 16 vCPUs (AMD EPYC).", "Together these used 3.4 vCPU-hours."]}}